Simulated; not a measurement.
{"formula": "NiGeS", "space_group": "Pca2_1", "property": "Bader charges", "method": {"name": "r²SCAN, with Bader's analysis of the density", "program": "our DFT code", "known_error": "In our tests on over 100 crystals, our DFT code's and VASP's mean charges of an element differed by 0.01 e in the median, and by about 0.3 e at most, in perchlorates, where our DFT code's match a calculation with all the electrons."}, "notes": ["A Bader charge is not an oxidation state: in a salt it's usually smaller, and in an alloy it also counts how the atoms share the space.", "Our own script averages the atoms' charges, and gives any maximum of the density on a bond between two like atoms of a non-metal or metalloid to those atoms."], "caution": "The crystal's structure or ground state is in some doubt; see the notes after the results.", "values": {"mean_charges_e": {"Ni": 0.16, "Ge": 0.53, "S": -0.69}, "mean_basin_volumes_Å3": {"Ni": 11.5, "Ge": 15.3, "S": 17.6}}, "structure": {"cell": {"a": 5.618, "b": 5.65, "c": 5.594}, "sites": [["Ni", "4a", 0.0058, 0.2372, 0], ["Ge", "4a", 0.1181, 0.628, 0.1143], ["S", "4a", 0.12, 0.1309, 0.3779]], "relaxed_in": "r²SCAN", "starting_structure": "a calculated one, made by putting other elements into a structure from the Materials Project or the Crystallography Open Database and relaxing it with the learned potential PET-OMat"}, "ground_state": {"method": "r²SCAN", "program": "our DFT code", "energy_above_hull_meV_per_atom": 11, "magnetic_order": "none"}, "notes_on_the_results": {"notes": ["The remaining notes are on the crystal's structure and ground state.", "The crystal lies 11 meV per atom above another structure of this formula, one from our own calculations in space group Pmn2_1.", "In r²SCAN, a gap as narrow as this crystal's is often half the real one, or less."]}, "run_times": {"this_property": ["Our DFT code, r²SCAN single point with Bader charges (12 atoms, 240 k-points): 33 s on 4 vCPUs (AMD EPYC)."]}}